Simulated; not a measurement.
{"formula": "La3ScSb2", "space_group": "Immm", "property": "plasma frequency and Fermi velocity", "method": {"name": "r²SCAN+rVV10", "program": "The DFT code and BoltzTraP2 26.3.1", "known_error": "In our tests on 28 metals, its plasma frequencies missed the measured ones by 13% in the median and were mostly too high, most of all in the magnets Fe and FeSn, at 1.7 and 2.6 times the measured."}, "notes": ["BoltzTraP2 interpolated the bands from 484 irreducible k-points. The sums over the Fermi surface are at 300 K, without spin–orbit coupling. The plasma frequency is Drude's, unscreened. All electrons are taken to have one mean free path λ, which isn't calculated. Correlations that make electrons heavier are left out.", "These are the figures of the magnetic order that is given, and can change much with that order.", "The remaining notes are on the crystal's structure and ground state.", "r²SCAN+rVV10 can give a metal moments that are too large, or that the real one lacks, and can choose the wrong order."], "structure": {"cell": {"a": 4.424, "b": 4.783, "c": 17.477}, "sites": [["La", "2a", 0, 0, 0], ["La", "4j", 0.5, 0, 0.1775], ["Sc", "2c", 0.5, 0.5, 0], ["Sb", "4j", 0.5, 0, 0.3694]], "relaxed_in": "r²SCAN+rVV10", "starting_structure": "a calculated one from the Alexandria database"}, "values": {"plasma_frequency_eV": 2.44, "rms_fermi_velocity_1e5_m_per_s": 2.87, "resistivity_times_mean_free_path_1e-16_ohm_m2": 26.2, "lowest_plasma_frequency_eV": 1.81, "highest_plasma_frequency_eV": 2.83, "resistivity_times_mean_free_path_along_best_axis_1e-16_ohm_m2": 19.4, "resistivity_times_mean_free_path_along_worst_axis_1e-16_ohm_m2": 46.6, "spin_polarisation_of_current_percent": 35}, "ground_state": {"method": "r²SCAN+rVV10", "program": "dft", "energy_above_hull_meV_per_atom": 53, "magnetic_order": "ferromagnetic"}, "notes_on_the_results": {"notes": ["The plasma frequency is 2.83 eV along a, 2.57 along b and 1.81 along c, with a root mean square of 2.44.", "The resistivity times λ is 19.4 × 10⁻¹⁶ Ω m² along a, 24.2 along b and 46.6 along c, with a harmonic mean of 26.2.", "The mean plasma frequency is 2.01 eV for the majority spin and 1.39 eV for the minority spin, which add in squares. In these sums the two spins have 0.39 and 0.46 states per eV and atom, with root-mean-square velocities of 3.48 and 2.23 × 10⁵ m/s. With one relaxation time, the current's spin polarisation is 35%, in favour of the majority spin."]}, "run_times": {"this_property": ["r²SCAN+rVV10 single point with band energies, 5 runs (6 atoms, 512 k-points, spin-polarised): from 21 s (bands at 73 k-points) to 46 s (bands at 320 k-points) on 16 vCPUs, summing to 2.9 min.", "BoltzTraP2, band interpolation and Boltzmann transport, 3 runs (6 atoms, 11 bands): from 4 s (73 irreducible k-points) to 4 s (484 irreducible k-points) on 4 vCPUs (AMD EPYC), summing to 12 s.", "Together these used 47 vCPU-minutes."]}}